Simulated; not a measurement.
{"formula": "Ba8Fe8O21", "space_group": "P1", "property": "band gap", "method": {"name": "HSE06, without phonons or spin–orbit coupling", "program": "dft", "known_error": "In our tests on 44 magnetic insulators of 3d metals, HSE06 missed the measured gap, mostly an edge of absorption, by 0.7 eV on average, and was usually too wide."}, "notes": ["The least direct gap is taken within one spin.", "HSE06 can hold up moments and open a false gap in a compound that is really a metal, as many with one d electron or a mixed valence are.", "Coordinates of k are in the reciprocal axes of the conventional cell.", "The remaining notes are on the crystal's structure and ground state.", "r²SCAN+U can choose the wrong magnetic order, or give one to a crystal that really has none."], "caution": "The crystal's structure or ground state is in some doubt; see the notes after the results.", "values": {"band_gap_eV": 1.37, "gap_type": "indirect", "valence_top_at": "zone-boundary point k = (0, 0, 0.5)", "conduction_bottom_at": "zone-boundary point k = (0.5, 0, 0)", "least_direct_gap_eV": 1.59, "least_direct_gap_at": "zone-boundary point k = (0.5, 0, −0.5)", "sizes_of_the_largest_moments_within_atomic_spheres_μB": {"Fe": 3.94, "O": 0.25}}, "structure": {"cell": {"a": 5.707, "b": 5.734, "c": 18.925, "alpha": 81.76, "beta": 88.41, "gamma": 60.37}, "sites": [["Ba", "1a", 0, 0, 0], ["Ba", "1a", 0.0742, 0.777, 0.3661], ["Ba", "1a", 0.2242, 0.5121, 0.7516], ["Ba", "1a", 0.3641, 0.2564, 0.1219], ["Ba", "1a", 0.4435, 0.0304, 0.4864], ["Ba", "1a", 0.63, 0.746, 0.8756], ["Ba", "1a", 0.7194, 0.5178, 0.2439], ["Ba", "1a", 0.8022, 0.2912, 0.6109], ["Fe", "1a", 0.0642, 0.8436, 0.1882], ["Fe", "1a", 0.1648, 0.6377, 0.549], ["Fe", "1a", 0.3067, 0.3841, 0.9384], ["Fe", "1a", 0.3889, 0.147, 0.3088], ["Fe", "1a", 0.3979, 0.961, 0.6748], ["Fe", "1a", 0.6567, 0.6759, 0.05], ["Fe", "1a", 0.7415, 0.4169, 0.4187], ["Fe", "1a", 0.9647, 0.1057, 0.8286], ["O", "1a", 0.0835, 0.2618, 0.3733], ["O", "1a", 0.111, 0.0719, 0.7375], ["O", "1a", 0.1229, 0.2659, 0.8727], ["O", "1a", 0.1228, 0.7501, 0.8768], ["O", "1a", 0.2079, 0.0157, 0.2357], ["O", "1a", 0.229, 0.4953, 0.2463], ["O", "1a", 0.3186, 0.294, 0.6184], ["O", "1a", 0.3205, 0.7585, 0.6186], ["O", "1a", 0.358, 0.7586, 0.1207], ["O", "1a", 0.4709, 0.5161, 0.4906], ["O", "1a", 0.5015, 0.0133, 0.9921], ["O", "1a", 0.5116, 0.4961, 0.9994], ["O", "1a", 0.5846, 0.7715, 0.3628], ["O", "1a", 0.5883, 0.258, 0.3673], ["O", "1a", 0.6116, 0.2719, 0.8558], ["O", "1a", 0.7168, 0.7755, 0.7246], ["O", "1a", 0.7468, 0.0211, 0.233], ["O", "1a", 0.8711, 0.7647, 0.1213], ["O", "1a", 0.9583, 0.5344, 0.5064], ["O", "1a", 0.9581, 0.9851, 0.5085], ["O", "1a", 0.9953, 0.4882, 0.0051]], "relaxed_in": "r²SCAN+U (U = 2.5 eV on Fe)", "starting_structure": "a calculated one from the Materials Project"}, "ground_state": {"method": "r²SCAN+U", "program": "dft", "energy_above_hull_meV_per_atom": 22, "band_gap_eV": 0.6, "magnetic_order": "ferrimagnetic"}, "notes_on_the_results": {"notes": ["Both edges belong to the spin of the positive moments.", "The remaining notes are on the crystal's structure and ground state.", "The crystal's relaxation moved far from the starting structure.", "The crystal's relaxation began in space group P-1 with 37 atoms in the primitive cell, and didn't keep that symmetry."]}, "run_times": {"this_property": ["HSE06 single point with band energies (37 atoms, 16 k-points, bands at 8 k-points, spin-polarised): 2.2 min on 32 vCPUs (AMD EPYC)."]}}